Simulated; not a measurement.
{"formula": "Pb2MnV2O8(OH)", "space_group": "P2_1/m", "property": "Bader charges", "method": {"name": "r²SCAN+U (U = 1.7 eV on Mn and 1 eV on V), with Bader's analysis of the density", "program": "our DFT code", "known_error": "In our tests on over 100 crystals, our DFT code's and VASP's mean charges of an element differed by 0.01 e in the median, and by about 0.3 e at most, in perchlorates, where our DFT code's match a calculation with all the electrons."}, "notes": ["Sites are numbered by element in the order of the structure's list, and are given only where an element's atoms differ by 0.05 e or more.", "A Bader charge is not an oxidation state: in a salt it's usually smaller, and in an alloy it also counts how the atoms share the space.", "Our own script averages the atoms' charges, and gives any maximum of the density on a bond between two like atoms of a non-metal or metalloid to those atoms.", "The values leave out spin–orbit coupling.", "The remaining notes are on the crystal's structure and ground state.", "In our tests on oxides, the gap in r²SCAN with a U missed measured ones by 0.5 eV on average, and was about as often too wide as too narrow.", "r²SCAN+U can choose the wrong magnetic order, or give one to a crystal that really has none."], "caution": "The crystal's structure or ground state is in some doubt; see the notes after the results.", "values": {"mean_charges_e": {"Pb": 1.54, "Mn": 1.89, "V": 2.26, "O": -1.13, "H": 0.64}, "charges_of_unlike_sites_e": {"O1": -1.19, "O2": -1.07, "O3": -1.07, "O4": -1.23, "O5": -1.05, "O6": -1.13, "O7": -1.13}, "mean_basin_volumes_Å3": {"Pb": 20.7, "Mn": 7.8, "V": 7.4, "O": 14.3, "H": 1.4}}, "structure": {"cell": {"a": 7.692, "b": 6.221, "c": 8.684, "beta": 110.64}, "sites": [["Pb", "2e", 0.2791, 0.25, 0.7498], ["Pb", "2e", 0.6646, 0.25, 0.577], ["Mn", "2a", 0, 0, 0], ["V", "2e", 0.0357, 0.25, 0.3356], ["V", "2e", 0.4488, 0.25, 0.1736], ["O", "2e", 0.2123, 0.25, 0.0661], ["O", "2e", 0.263, 0.25, 0.4536], ["O", "2e", 0.5523, 0.25, 0.0321], ["O", "2e", 0.8348, 0.25, 0.9248], ["O", "2e", 0.916, 0.25, 0.4622], ["O", "4f", 0.0187, 0.5178, 0.7872], ["O", "4f", 0.4835, 0.5289, 0.6984], ["H", "2e", 0.7349, 0.25, 0.9731]], "relaxed_in": "r²SCAN+U (U = 1.7 eV on Mn and 1 eV on V)", "starting_structure": "a measured one from the Crystallography Open Database"}, "ground_state": {"method": "r²SCAN+U", "program": "our DFT code", "energy_above_hull_meV_per_atom": 0, "magnetic_order": "ferromagnetic", "kind_of_order_is_decided_in_this_method": false}, "notes_on_the_results": {"notes": ["The remaining notes are on the crystal's structure and ground state.", "The magnetic order is undecided, since the lowest states are too close to rank with confidence."]}, "run_times": {"this_property": ["Our DFT code, r²SCAN+U single point with Bader charges (30 atoms, 100 k-points, spin-polarised): 74 s on 16 vCPUs (AMD EPYC)."]}}